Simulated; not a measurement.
{"formula": "TaV2Mo3", "space_group": "P4/mmm", "property": "electric field gradients and quadrupole couplings", "method": {"name": "r²SCAN", "program": "dft", "known_error": "In our tests on 74 crystals, 83 quadrupole couplings of various elements lay typically 10% from the measured ones, and within 25% four times in five, though small ones can be far off."}, "notes": ["The gradients are for atoms at rest. Vzz is the tensor's principal value of largest size. A coupling is the size of eQVzz/h, for the isotope's tabulated quadrupole moment Q (Stone, IAEA, INDC(NDS)-0833, 2021). A site's number counts its element's sites in the structure's order.", "Spin–orbit coupling is left out, which can move the gradients at and beside Ta. In our tests it moved some heavy elements' by next to nothing, and Bi's in Bi₂Se₃ by over half."], "caution": "Some of these results are doubtful; see the notes after them.", "values": {"sites": {"Ta": {"Vzz_1e21_V_per_m2": 1.23, "asymmetry": 0.0, "isotope": "181Ta", "quadrupole_coupling_size_MHz": 94.2, "highest_NQR_line_MHz": 20.2}, "V": {"Vzz_1e21_V_per_m2": -0.36, "asymmetry": 0.0, "Vzz_axis": "along c", "isotope": "51V", "quadrupole_coupling_size_MHz": 0.452, "highest_NQR_line_MHz": 0.097}, "Mo1": {"Vzz_1e21_V_per_m2": -1.59, "asymmetry": 0.0, "isotope": "95Mo", "quadrupole_coupling_size_MHz": 0.848, "highest_NQR_line_MHz": 0.254}, "Mo2": {"Vzz_1e21_V_per_m2": 1.54, "asymmetry": 0.0, "isotope": "95Mo", "quadrupole_coupling_size_MHz": 0.821, "highest_NQR_line_MHz": 0.246}}}, "structure": {"cell": {"a": 3.114, "c": 9.347}, "sites": [["Ta", "1a", 0, 0, 0], ["V", "2g", 0, 0, 0.3371], ["Mo", "1d", 0.5, 0.5, 0.5], ["Mo", "2h", 0.5, 0.5, 0.177]], "relaxed_in": "r²SCAN", "starting_structure": "a calculated one from the Alexandria database"}, "ground_state": {"method": "r²SCAN", "program": "dft", "energy_above_hull_meV_per_atom": 36, "magnetic_order": "none"}, "notes_on_the_results": {"notes": ["At V, a coarser mesh of k-points changes the gradient by 10%.", "By Löwdin's projections, V's d orbitals hold 3.89 electrons, and dxy + dx²−y² − (dxz + dyz)/2 − dz² is −0.02, with z along the axis of Vzz. These counts move charge from anions to cations, so they compare only between sites with like neighbours, and to about 0.03 electron. A positive imbalance makes Vzz more positive, but uneven p orbitals, which aren't counted, often outweigh it.", "At Ta, Mo1 and Mo2, a coarser mesh of k-points may change the gradient by up to a quarter, or by 0.04 × 10²¹ V/m² where it is small."]}, "run_times": {"this_property": ["r²SCAN single point with electric field gradients (6 atoms, 4,056 k-points): 9 s on 16 vCPUs (AMD EPYC).", "r²SCAN single point with electric field gradients (6 atoms, 2,000 k-points): 19 s on 4 vCPUs (AMD EPYC).", "r²SCAN single point (6 atoms, 968 k-points): 15 s on 4 vCPUs (AMD EPYC).", "Together these used 4.7 vCPU-minutes."]}}